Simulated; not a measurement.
{"formula": "Ac3Al4Sn2", "space_group": "C2/m", "property": "Bader charges", "method": {"name": "r²SCAN, with Bader's analysis of the density", "program": "our DFT code", "known_error": "In our tests on over 100 crystals, our DFT code's and VASP's mean charges of an element differed by 0.01 e in the median, and by about 0.3 e at most, in perchlorates, where our DFT code's match a calculation with all the electrons."}, "notes": ["Sites are numbered by element in the order of the structure's list, and are given only where an element's atoms differ by 0.05 e or more.", "A Bader charge is not an oxidation state: in a salt it's usually smaller, and in an alloy it also counts how the atoms share the space.", "Our own script averages the atoms' charges, and gives any maximum of the density on a bond between two like atoms of a non-metal or metalloid to those atoms.", "Electrons between the atoms, as in an electride, count as an atom's unless the density has a maximum there.", "The values leave out spin–orbit coupling."], "values": {"mean_charges_e": {"Ac": 1.5, "Al": -0.1, "Sn": -2.05}, "charges_of_unlike_sites_e": {"Al1": 0.13, "Al2": -0.33}, "mean_basin_volumes_Å3": {"Ac": 29.1, "Al": 22.9, "Sn": 39.9}}, "structure": {"cell": {"a": 12.41, "b": 4.564, "c": 9.242, "beta": 98.75}, "sites": [["Ac", "2a", 0, 0, 0], ["Ac", "4i", 0.3351, 0, 0.3304], ["Al", "4i", 0.0491, 0, 0.3901], ["Al", "4i", 0.2714, 0, 0.949], ["Sn", "4i", 0.3852, 0, 0.7216]], "relaxed_in": "r²SCAN", "starting_structure": "a calculated one from the Alexandria database"}, "ground_state": {"method": "r²SCAN", "program": "our DFT code", "energy_above_hull_meV_per_atom": 0, "magnetic_order": "none"}, "run_times": {"this_property": ["Our DFT code, r²SCAN single point with Bader charges (9 atoms, 384 k-points): 19 s on 16 vCPUs (Intel Xeon)."]}}